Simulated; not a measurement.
{"formula": "Y2NiIrAl", "space_group": "Imm2", "property": "plasma frequency and Fermi velocity", "method": {"name": "r²SCAN", "program": "The DFT code and BoltzTraP2 26.3.1", "known_error": "In our tests on 28 metals, its plasma frequencies missed the measured ones by 13% in the median and were mostly too high, most of all in the magnets Fe and FeSn, at 1.7 and 2.6 times the measured."}, "notes": ["BoltzTraP2 interpolated the bands from 331 irreducible k-points. The sums over the Fermi surface are at 300 K, without spin–orbit coupling. The plasma frequency is Drude's, unscreened. All electrons are taken to have one mean free path λ, which isn't calculated. Correlations that make electrons heavier are left out."], "structure": {"cell": {"a": 4.145, "b": 8.469, "c": 5.538}, "sites": [["Y", "4d", 0, 0.2996, 0], ["Ni", "2a", 0, 0, 0.2517], ["Ir", "2a", 0, 0, 0.7241], ["Al", "2b", 0, 0.5, 0.5003]], "relaxed_in": "r²SCAN", "starting_structure": "a calculated one from the Open Quantum Materials Database"}, "values": {"plasma_frequency_eV": 3.97, "rms_fermi_velocity_1e5_m_per_s": 4.01, "resistivity_times_mean_free_path_1e-16_ohm_m2": 13.9, "lowest_plasma_frequency_eV": 2.45, "highest_plasma_frequency_eV": 5.32, "resistivity_times_mean_free_path_along_best_axis_1e-16_ohm_m2": 9.5, "resistivity_times_mean_free_path_along_worst_axis_1e-16_ohm_m2": 29.8}, "ground_state": {"method": "r²SCAN", "program": "dft", "energy_above_hull_meV_per_atom": 3, "magnetic_order": "none"}, "notes_on_the_results": {"notes": ["The plasma frequency is 5.32 eV along a, 3.62 along b and 2.45 along c, with a root mean square of 3.97. On their own k-mesh, these sums have 0.73 states per eV and atom at the Fermi level.", "The resistivity times λ is 9.50 × 10⁻¹⁶ Ω m² along a, 13.0 along b and 29.8 along c, with a harmonic mean of 13.9."]}, "run_times": {"this_property": ["r²SCAN single point with band energies, 3 runs (5 atoms, 576 k-points): from 18 s (bands at 132 k-points) to 34 s (bands at 320 k-points) on 4 vCPUs (AMD EPYC), summing to 71 s.", "BoltzTraP2, band interpolation and Boltzmann transport, 2 runs (5 atoms, 4 bands): 4 s (132 irreducible k-points) and 5 s (331 irreducible k-points) on 4 vCPUs (AMD EPYC).", "Together these used 5.3 vCPU-minutes."]}}